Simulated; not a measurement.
{"formula": "TlNb(PO4)2", "space_group": "C2/m", "property": "refractive index and optical absorption", "method": {"name": "r²SCAN by independent particles, moved to HSE06's gap, without excitons, local fields, phonons or spin–orbit coupling", "program": "dft", "known_error": "In our tests on 54 crystals with direct gaps over 1.2 eV, it missed the refractive index measured below the gap by 3% on average, while Abbe numbers were about a quarter too high, and absorption near the edge was often only half the measured."}, "notes": ["If p, d or f levels of Tl form a band edge, spin–orbit coupling mixes them, which can brighten a weak or forbidden transition, though not one that parity forbids, and can shrink the spread between polarisations.", "The onsets share the error of HSE06's gap. In our tests on 25 oxides of early transition metals to which it gave 2 to 4 eV, HSE06 missed the measured gap, mostly an edge of absorption, by 0.4 eV on average, and was usually too wide.", "Coordinates of k are in the reciprocal axes of the conventional cell.", "The remaining notes are on the crystal's structure and ground state.", "The gap in r²SCAN is typically 20 to 30% too narrow, by our tests."], "structure": {"cell": {"a": 8.639, "b": 5.251, "c": 8.342, "beta": 93}, "sites": [["Tl", "2a", 0, 0, 0], ["Nb", "2c", 0, 0, 0.5], ["P", "4i", 0.3568, 0, 0.7049], ["O", "4i", 0.2139, 0, 0.5823], ["O", "4i", 0.316, 0, 0.8748], ["O", "8j", 0.0458, 0.2636, 0.3402]], "relaxed_in": "r²SCAN", "starting_structure": "a calculated one from the Open Quantum Materials Database"}, "values": {"refractive_index_at_long_wavelengths": 1.85, "electronic_permittivity": 3.41, "refractive_index_at_589_nm": 1.9, "refractive_index_at_589_nm_by_polarisation": {"along b": 1.88, "at 40° from c": 1.89, "at 43° from a": 1.93}, "birefringence_at_long_wavelengths": 0.038, "birefringence_at_589_nm": 0.045, "abbe_number": 21, "onset_of_direct_absorption_at_1_per_μm_eV": 4.08, "onset_above_band_gap_eV": 0.33, "onset_of_direct_absorption_at_10_per_μm_eV": 4.23, "direct_absorption_at_589_nm_per_μm": 0, "efficiency_of_an_ideal_solar_cell_0.5_μm_thick_by_direct_absorption_percent": 0.1}, "ground_state": {"method": "r²SCAN", "program": "dft", "energy_above_hull_meV_per_atom": 0, "magnetic_order": "none"}, "notes_on_the_results": {"notes": ["Every transition is moved up by 0.82 eV, which makes the least direct gap 3.80 eV, as in HSE06. The band gap in HSE06 is 3.75 eV, and without phonons nothing is absorbed between the two.", "The transition across r²SCAN's least direct gap, at the zone-boundary point k = (1, 0, −0.5), is weak: its Kane energy 2|p|²/m is 0.09 eV, as a mean over polarisations. The first transition at that point whose mean Kane energy is 1 eV or more lies 0.38 eV higher.", "Some polarisation reaches 1 per μm at 3.92 eV, and at 4.09 eV all of them do, a spread of 0.17 eV. The first polarisation lies at 40° from c and the last at 40° from a, 14° apart.", "Up to 11 eV, the mean ε₂, smoothed by 0.1 eV, has peaks of 3.4 at 5.2 eV, 3.2 at 7.1 eV, 3.1 at 8.9 eV and 2.3 at 10.6 eV."]}, "run_times": {"this_property": ["HSE06 single point with band energies (12 atoms, 63 k-points, bands at 9 k-points): 32 s on 16 vCPUs (Intel Xeon).", "r²SCAN single point with independent-particle optics (12 atoms, 96 k-points, 48-point k-mesh for the optics, 87 bands, k·p interpolation between the k-points): 74 s on 4 vCPUs (Intel Xeon).", "r²SCAN single point with independent-particle optics (12 atoms, 96 k-points, 1 k-point for the optics, 26 empty bands): 22 s on 4 vCPUs (Intel Xeon).", "Together these used 15 vCPU-minutes."]}}